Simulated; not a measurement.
{"material": "amorphous SiO₂/largely crystalline HfO₂ with an oxide layer of 75% Po and 25% Ra", "family": "dipole layers between amorphous silica and largely crystalline hafnia", "design": {"dopant": "Ra", "codopant": "Po", "share": 75}, "added_cations_1e14_per_cm2": {"Po": 5.44, "Ra": 1.81}, "method": "Learned potentials made this structure. NEP89 quenched the two films, and PET-MAD relaxed them, and then, with every mass set to 25 u, melted the middle of the stack at 5000 K, held it at 3200 K for 4.5 ps, cooled it to 1400 K in 9 ps and then to 100 K, and relaxed it. r²SCAN at 500 eV (PAW, Γ point, dipole correction) then relaxed it for up to 12 steps, towards 0.12 eV/Å. Atoms tagged 0 stayed where the potentials put them, and those tagged 2 moved as one body. The undoped stacks' and crystalline oxides' values were calculated beforehand in the DFT code, with the same PAW files. A threshold shift is the vacuum step of a blank, which is the same stack with a layer of HfO₂, less this stack's.", "check_against_measurements": "This method missed its check: for six elements, differences between mean shifts were 0.32 V off, where 0.25 was allowed and predicting no change gives 0.44. That supports a large change's direction, and not its size. The other quantities are unchecked. No measured shift was compared for Po. No measured shift was compared for Ra.", "limits": "There is no silicon channel, gate metal or fixed charge, and the layer was put at the interface by hand. The potentials have no explicit long-range electrostatics. PET-MAD's energies favour large dipoles more than r²SCAN's do, so it probably exaggerates differences between layers. The slab's free faces can set its gap. The melt's height is fixed by an assumed volume for each oxide, which the added thickness mostly repeats.", "note": "This is one small glass. Its step scatters from glass to glass by 0.6 to 1.2 V, depending on the layer, so only the mean of many is a prediction. A state's shares are as the DFT code divides it among the atoms, and another division would give other shares.", "zero_of_the_shifts": "The blank only adds HfO₂ to HfO₂, which should shift nothing, yet its vacuum step lies 0.26 ± 0.05 V from that of the stack with no layer, for an unknown cause. So the zero of these shifts is unsure by about that much, and those from the blank were mostly more negative than the measured ones.", "threshold_shift_of_all_cells_V": {"mean": -1.266, "standard_error": 0.074, "cells": 126, "mean_from_the_stack_with_no_layer": -0.997}, "r2SCAN": {"vacuum_step_hafnia_less_silica_eV": -1.021, "slab_gap_eV": 3.082, "highest_filled_state_shares": {"Si": 0.0, "O": 0.95, "Hf": 0.04, "Po": 0.0, "Ra": 0.0}, "lowest_empty_state_shares": {"Si": 0.02, "O": 0.5, "Hf": 0.01, "Po": 0.46, "Ra": 0.01}, "threshold_shift_V": -0.584, "largest_force_left_eV_per_angstrom": 0.256, "dopants": {"Po": {"effective_coordination_number": 3.61, "oxygen_bond_angstrom": 2.078, "share_of_its_oxygens_on_Si": 0.5, "share_of_its_oxygens_on_Hf": 0.36}, "Ra": {"effective_coordination_number": 6.6, "oxygen_bond_angstrom": 2.797, "share_of_its_oxygens_on_Si": 0.2, "share_of_its_oxygens_on_Hf": 0.73}}, "Si_O_Si_bridges": 41, "oxygens_on_one_Si": 14, "O_O_bonds": 0}, "structure_from_the_learned_potentials": {"cell_angstrom": [10.5, 10.5, 30.0], "elements": "Si Si O O Si O O Si O Si Si Si O O O O Si Si O O O O Si O O O O O Si O Si O O O O O Si O Si O Si O O O O O O O O O Si O Si Si Si Si O Si O O O O O Si Si O O O O O O Si O Hf O Hf O O O O O O O O O Hf O Hf Hf O O O O O O Hf Hf O Hf Hf O O O O O O Hf Hf O Hf Hf Hf O O Hf O Hf O O Hf O Hf O O Hf Hf O Hf O O O O O O Hf O O O O Hf O Hf O O Po O O O Po Po O Po Ra O O Po Ra O O O O O O Po O O", "tags": "0110000100011010001011010101101001010110101110000001011100011110110101012221211111212112122112121111211222211121222122222222121122211122112211111111111111111111111111", "positions_angstrom": [[4.136, 7.156, 6.565], [7.567, 6.387, 15.892], [7.688, 2.038, 11.067], [8.192, 3.64, 8.883], [0.783, 10.255, 6.217], [3.46, 0.611, 9.249], [5.888, 6.121, 8.784], [3.464, 8.026, 11.79], [10.328, 5.417, 8.162], [1.398, 2.364, 6.711], [1.23, 7.497, 6.136], [6.964, 5.494, 11.546], [7.075, 4.77, 15.525], [1.045, 3.868, 6.287], [4.685, 2.535, 10.685], [9.166, 0.664, 9.082], [3.33, 0.616, 7.642], [4.938, 7.411, 9.18], [2.67, 9.195, 10.991], [4.761, 0.127, 7.102], [3.787, 9.152, 15.754], [6.029, 9.601, 14.853], [5.347, 4.935, 7.762], [4.157, 8.641, 13.111], [4.253, 4.158, 8.671], [2.506, 3.791, 20.467], [7.31, 9.97, 7.318], [9.573, 7.613, 9.757], [8.774, 7.906, 11.182], [4.71, 5.647, 6.446], [8.577, 3.252, 10.399], [0.608, 2.029, 8.092], [0.932, 1.259, 5.582], [0.982, 0.443, 10.192], [3.703, 7.352, 8.124], [5.64, 4.893, 10.881], [5.804, 9.42, 7.386], [1.303, 0.677, 15.72], [7.334, 4.094, 14.022], [8.168, 1.87, 6.936], [0.001, 1.475, 9.47], [9.794, 10.191, 6.813], [6.63, 5.253, 13.127], [2.756, 1.146, 11.872], [2.472, 6.859, 12.295], [0.265, 6.257, 5.693], [1.03, 7.616, 7.766], [5.348, 8.243, 6.318], [2.071, 10.156, 7.235], [5.714, 8.797, 8.89], [7.937, 3.423, 7.31], [10.116, 2.726, 10.429], [8.584, 0.428, 7.56], [2.549, 0.242, 10.536], [4.378, 4.065, 10.294], [1.816, 5.566, 11.509], [6.418, 3.913, 7.133], [10.377, 4.962, 6.6], [2.784, 7.264, 5.708], [4.5, 7.386, 10.725], [0.914, 4.724, 12.535], [5.7, 0.469, 12.266], [8.39, 9.476, 11.426], [0.256, 6.779, 8.931], [4.497, 9.647, 14.337], [7.389, 7.025, 11.224], [2.973, 2.084, 7.012], [8.279, 4.627, 11.159], [0.846, 8.879, 5.366], [1.184, 6.214, 10.151], [8.918, 4.305, 6.355], [9.744, 7.398, 14.096], [3.837, 0.353, 24.57], [10.457, 7.35, 23.107], [6.323, 2.101, 22.806], [9.4, 5.643, 20.508], [6.321, 5.6, 22.814], [7.69, 2.239, 18.587], [6.534, 4.796, 18.268], [1.301, 4.446, 17.076], [6.723, 2.619, 13.831], [1.262, 5.778, 19.42], [1.072, 9.099, 22.814], [9.656, 4.675, 18.73], [1.07, 5.601, 22.82], [0.997, 3.592, 19.072], [9.354, 3.21, 16.06], [2.544, 2.101, 24.198], [4.279, 9.076, 20.4], [9.086, 3.849, 24.575], [9.046, 2.106, 22.611], [10.245, 7.506, 21.017], [10.445, 0.278, 21.064], [3.799, 2.108, 22.614], [7.865, 0.511, 20.548], [10.457, 3.851, 23.104], [0.946, 9.363, 20.127], [2.514, 7.93, 20.362], [3.64, 2.05, 20.381], [6.367, 0.672, 19.159], [6.322, 9.1, 22.811], [4.845, 1.924, 18.801], [3.779, 0.601, 14.181], [3.798, 9.099, 22.618], [3.835, 3.85, 24.573], [9.044, 5.6, 22.618], [2.543, 5.599, 24.203], [8.871, 2.284, 20.439], [2.84, 6.749, 16.866], [8.257, 8.871, 20.55], [2.543, 9.099, 24.202], [3.04, 5.903, 20.58], [9.086, 0.353, 24.565], [9.084, 7.35, 24.577], [7.792, 9.099, 24.199], [6.799, 10.343, 17.372], [10.46, 0.351, 23.098], [6.644, 3.849, 24.624], [3.794, 5.6, 22.617], [7.794, 2.101, 24.195], [3.834, 7.35, 24.572], [5.21, 0.351, 23.1], [6.647, 0.352, 24.624], [1.394, 3.849, 24.63], [6.167, 5.324, 20.142], [7.792, 5.599, 24.201], [5.081, 0.461, 20.96], [5.58, 8.927, 16.768], [1.397, 0.352, 24.625], [1.394, 7.352, 24.634], [6.644, 7.351, 24.627], [4.308, 9.473, 18.353], [10.111, 1.122, 13.554], [10.225, 2.06, 19.001], [5.206, 3.85, 23.099], [9.046, 9.097, 22.616], [10.379, 3.814, 21.006], [9.553, 9.097, 19.122], [1.072, 2.102, 22.811], [5.207, 7.348, 23.101], [8.903, 4.192, 13.597], [8.248, 4.017, 17.54], [6.218, 7.081, 16.436], [4.955, 7.15, 21.02], [7.746, 0.671, 12.569], [0.139, 6.178, 14.812], [2.682, 0.108, 20.297], [2.346, 2.161, 18.479], [1.137, 10.401, 13.859], [0.981, 6.463, 17.35], [3.032, 4.584, 11.018], [0.164, 4.051, 14.504], [4.358, 4.619, 16.859], [7.736, 6.801, 20.327], [1.309, 9.758, 18.093], [2.814, 0.377, 17.37], [9.38, 0.353, 16.983], [8.672, 6.051, 16.967], [4.27, 5.625, 19.151], [10.343, 8.821, 14.652], [7.849, 4.138, 20.609], [9.708, 7.417, 12.467], [8.214, 7.218, 14.649], [4.467, 2.05, 12.697], [5.099, 3.824, 21.015], [6.391, 9.088, 19.744]]}, "structure_after_r2SCAN": {"cell_angstrom": [10.5, 10.5, 30.0], "elements": "Si Si O O Si O O Si O Si Si Si O O O O Si Si O O O O Si O O O O O Si O Si O O O O O Si O Si O Si O O O O O O O O O Si O Si Si Si Si O Si O O O O O Si Si O O O O O O Si O Hf O Hf O O O O O O O O O Hf O Hf Hf O O O O O O Hf Hf O Hf Hf O O O O O O Hf Hf O Hf Hf Hf O O Hf O Hf O O Hf O Hf O O Hf Hf O Hf O O O O O O Hf O O O O Hf O Hf O O Po O O O Po Po O Po Ra O O Po Ra O O O O O O Po O O", "tags": "0110000100011010001011010101101001010110101110000001011100011110110101012221211111212112122112121111211222211121222122222222121122211122112211111111111111111111111111", "positions_angstrom": [[4.136, 7.156, 6.565], [7.809, 6.178, 15.837], [7.778, 2.092, 11.125], [8.192, 3.64, 8.883], [0.783, 10.255, 6.217], [3.46, 0.611, 9.249], [5.888, 6.121, 8.784], [3.459, 8.012, 11.764], [10.328, 5.417, 8.162], [1.398, 2.364, 6.711], [1.23, 7.497, 6.136], [7.06, 5.469, 11.527], [7.327, 4.592, 15.447], [1.045, 3.868, 6.287], [4.766, 2.516, 10.618], [9.166, 0.664, 9.082], [3.33, 0.616, 7.642], [4.938, 7.411, 9.18], [2.646, 9.15, 10.94], [4.761, 0.127, 7.102], [4.068, 9.164, 15.712], [6.261, 9.433, 14.613], [5.347, 4.935, 7.762], [4.128, 8.692, 13.062], [4.253, 4.158, 8.671], [2.976, 3.699, 20.393], [7.31, 9.97, 7.318], [9.578, 7.599, 9.739], [8.828, 7.877, 11.188], [4.71, 5.647, 6.446], [8.642, 3.276, 10.39], [0.608, 2.029, 8.092], [0.932, 1.259, 5.582], [0.999, 0.458, 10.225], [3.703, 7.352, 8.124], [5.736, 4.859, 10.861], [5.804, 9.42, 7.386], [1.637, 0.497, 15.588], [7.484, 3.923, 13.952], [8.168, 1.87, 6.936], [0.016, 1.465, 9.467], [9.794, 10.191, 6.813], [6.787, 5.106, 13.086], [2.88, 1.059, 11.892], [2.482, 6.837, 12.278], [0.265, 6.257, 5.693], [1.03, 7.616, 7.766], [5.348, 8.243, 6.318], [2.071, 10.156, 7.235], [5.714, 8.797, 8.89], [7.937, 3.423, 7.31], [10.17, 2.734, 10.406], [8.584, 0.428, 7.56], [2.566, 0.218, 10.537], [4.451, 4.052, 10.283], [1.863, 5.541, 11.452], [6.418, 3.913, 7.133], [10.377, 4.962, 6.6], [2.784, 7.264, 5.708], [4.517, 7.37, 10.726], [0.957, 4.637, 12.399], [5.827, 0.423, 12.088], [8.463, 9.45, 11.425], [0.256, 6.779, 8.931], [4.693, 9.632, 14.262], [7.424, 7.029, 11.276], [2.973, 2.084, 7.012], [8.414, 4.695, 11.096], [0.846, 8.879, 5.366], [1.247, 6.223, 10.103], [8.918, 4.305, 6.355], [9.915, 7.226, 14.026], [4.319, 0.228, 24.445], [10.939, 7.226, 22.982], [6.805, 1.976, 22.682], [9.854, 5.533, 20.394], [6.803, 5.476, 22.689], [8.11, 2.038, 18.491], [6.938, 4.619, 18.149], [1.752, 4.284, 16.928], [6.756, 2.489, 13.803], [1.817, 5.69, 19.25], [1.554, 8.974, 22.69], [10.197, 4.711, 18.582], [1.551, 5.477, 22.695], [1.469, 3.513, 18.97], [9.67, 3.131, 15.995], [3.026, 1.977, 24.074], [4.728, 8.946, 20.286], [9.567, 3.725, 24.45], [9.528, 1.982, 22.486], [10.742, 7.368, 20.889], [10.928, 0.198, 20.918], [4.281, 1.983, 22.49], [8.276, 0.355, 20.455], [10.938, 3.726, 22.979], [1.322, 9.176, 20.03], [2.972, 7.823, 20.269], [4.111, 1.975, 20.255], [6.793, 0.529, 19.006], [6.804, 8.975, 22.686], [5.283, 1.789, 18.657], [4.14, 0.652, 14.179], [4.279, 8.974, 22.493], [4.317, 3.726, 24.448], [9.525, 5.475, 22.494], [3.025, 5.475, 24.078], [9.335, 2.095, 20.334], [3.292, 6.592, 16.667], [8.623, 8.735, 20.471], [3.025, 8.974, 24.077], [3.512, 5.798, 20.474], [9.568, 0.229, 24.44], [9.566, 7.226, 24.452], [8.274, 8.974, 24.074], [7.152, 10.171, 17.195], [10.942, 0.226, 22.973], [7.126, 3.725, 24.5], [4.276, 5.475, 22.492], [8.276, 1.977, 24.07], [4.316, 7.225, 24.447], [5.692, 0.227, 22.976], [7.128, 0.228, 24.5], [1.876, 3.724, 24.506], [6.599, 5.2, 19.996], [8.274, 5.475, 24.077], [5.515, 0.341, 20.829], [5.912, 8.792, 16.586], [1.879, 0.227, 24.5], [1.876, 7.228, 24.51], [7.126, 7.226, 24.502], [4.724, 9.334, 18.219], [10.184, 0.888, 13.596], [10.62, 2.046, 18.827], [5.688, 3.726, 22.974], [9.528, 8.972, 22.492], [10.843, 3.709, 20.873], [9.915, 8.962, 19.067], [1.554, 1.978, 22.686], [5.689, 7.224, 22.976], [9.031, 3.793, 13.47], [8.708, 3.891, 17.591], [6.49, 6.921, 16.374], [5.418, 7.031, 20.902], [7.826, 0.616, 12.535], [0.302, 5.975, 14.664], [3.138, -0.02, 20.001], [2.79, 2.078, 18.421], [1.228, 10.2, 13.841], [1.479, 6.291, 17.219], [3.132, 4.6, 11.017], [0.304, 3.891, 14.377], [4.708, 4.294, 16.796], [8.169, 6.66, 20.248], [1.654, 9.478, 17.994], [3.154, 0.165, 17.459], [9.769, 0.245, 16.914], [8.967, 5.9, 16.865], [4.729, 5.505, 19.05], [10.562, 8.604, 14.645], [8.35, 3.989, 20.348], [9.832, 7.376, 12.402], [8.39, 7.009, 14.552], [4.622, 1.982, 12.614], [5.59, 3.674, 20.882], [6.797, 8.945, 19.612]]}, "run_times": ["melt and quench of 2 cells with the learned potential PET-MAD, 64 runs (166 atoms): 2,063 to 6,003 s each on 4 vCPUs (AMD EPYC, Intel Xeon).", "r²SCAN relaxation, 128 runs (166 atoms): 557 to 3,109 s each on 16 vCPUs (AMD EPYC, Intel Xeon).", "HSE06 single point, 4 runs (166 atoms): 847 to 1,569 s each on 16 vCPUs (AMD EPYC, Intel Xeon)."]}